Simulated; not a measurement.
{"formula": "Ba3PtAu", "space_group": "C2/m", "property": "optical response and colour of a metal", "method": {"name": "r²SCAN", "program": "dft", "known_error": "In our tests on 21 metals, its reflectance near 633 nm missed the measured one by 4 percentage points in the median, but by 19 to 28 in copper, TiN and AuAl₂, and in an earlier test by 38 in VN."}, "notes": ["The spectrum is that of independent particles, without local fields or spin–orbit coupling. The free electrons' damping isn't calculated, but taken as 0.1 eV. The transitions between bands are smeared by 0.1 eV, and their lifetimes, which would smooth peaks and dips, are left out.", "A reflectance is a flat surface's at normal incidence, and the colour is that of its mirror reflection in daylight. They and ε are means over polarisations. The film is free-standing and has that mean ε, and the sunlight is AM1.5G. The sphere is far smaller than the wavelength, and a value for a range is a mean over photon energy. The dip is the lowest clear local minimum from 390 to 750 nm, and its place is only rough.", "r²SCAN puts the filled d bands of Au too high, so any transitions from them begin too low, in a true metal by some tenths of an eV.", "The lowest plasmon is taken as the first energy at which ε₁ rises through zero with an ε₂ under 2, or under 5 if that zero is sharp. The strongest peak of energy loss can lie far higher."], "caution": "The crystal's structure or ground state is in some doubt; see the notes after the results.", "values": {"unscreened_plasma_energy_of_free_electrons_eV": 2.7, "least_unscreened_plasma_energy_over_polarisations_eV": 2.59, "polarisation_of_plasmon_and_onset": "none, as they are those of the mean ε", "lowest_plasmon_eV": 2.37, "interband_onset_eV": null, "width_of_clear_window_above_plasmon_eV": 0.0, "reflectance_percent": {"450 nm": 27, "550 nm": 38, "633 nm": 43, "650 nm": 45}, "permittivity_at_633_nm": {"ε1": -1.9, "ε2": 6.7}, "dip_in_reflectance": {"wavelength_nm": 500, "reflectance_percent": 19}, "interband_ε2": {"0.5 eV": 38, "0.75 eV": 41, "1 eV": 26, "1.25 eV": 17, "1.5 eV": 11, "2 eV": 6.5, "3 eV": 6.9, "5 eV": 4.9}, "plasmonic_quality_−ε1/ε2_at_633_nm": 0.29, "colour_CIELAB": {"L*": 66, "a*": 9, "b*": 14, "C*": 17}, "sunlight_absorbed_by_an_opaque_piece_percent": 51, "daylight_through_a_10_nm_film_percent": 59, "width_of_hyperbolic_range_eV": 0.0, "absorption_of_a_small_sphere_in_water_um2_per_um3": {"400 to 700 nm": 26, "700 to 1350 nm": 11}, "mean_interband_ε2_from_800_to_2500_nm": 26}, "structure": {"cell": {"a": 16.782, "b": 5.434, "c": 9.456, "beta": 124.38}, "sites": [["Ba", "4i", 0.0848, 0, 0.4273], ["Ba", "4i", 0.2468, 0, 0.2307], ["Ba", "4i", 0.4144, 0, 0.0904], ["Pt", "4i", 0.1546, 0, 0.8188], ["Au", "4i", 0.3396, 0, 0.6712]], "relaxed_in": "r²SCAN", "starting_structure": "a calculated one from the Alexandria database"}, "ground_state": {"method": "r²SCAN", "program": "dft", "energy_above_hull_meV_per_atom": 44, "magnetic_order": "none"}, "notes_on_the_results": {"notes": ["The free electrons' plasma energy is 2.70 eV (2.9 perpendicular to the bc plane, 2.6 along b and 2.6 along c). With the transitions between bands, the lowest plasmon lies at 2.37 eV, where the mean ε₁ rises through zero and ε₂, with the free electrons' part, is 3.6. With such a loss a zero counts only if its width is under a fifth of its energy, and this one's width is 0.40 eV.", "Up to 8 eV, the mean ε₂ of the transitions between bands has a local peak of 8.6 at 3.3 eV. It is already over 1 at 0.3 eV, the lowest energy that is looked at, so no onset is given. It is over 1 at the plasmon, so no clear window, in which it would stay under 1, opens there.", "At 633 nm, by axis, ε is −2.9 + 7.0i along b, −2.6 + 6.8i at 7° from c and −0.20 + 6.1i nearly perpendicular to the bc plane. Depending on the polarisation, the reflectance runs from 35 to 48%, a contrast of 13 points.", "Between 0.5 and 5 eV, a small sphere of it in water absorbs with its most prominent peak at 2.32 eV, where its cross-section for each volume is 41 μm² per μm³ and ε is −2.2 + 4.6i for the polarisation that absorbs most. By 5 eV that cross-section has risen further, to 78. The sphere's plasmon needs ε₁ near −3.5 and a small ε₂.", "From 4.07 eV to 4.78 eV, ε₁ is negative for one polarisation and positive for another, and that is the widest of several such stretches. But to count as hyperbolic it has to be larger in size than ε₂ in both, and no such range is 0.05 eV wide. Within that stretch it comes nearest at 4.51 eV, where ε is −0.35 + 6.0i along b and 0.37 + 5.9i along c.", "The remaining notes are on the crystal's structure and ground state.", "The crystal's relaxation moved far from the starting structure."]}, "run_times": {"this_property": ["r²SCAN single point with independent-particle optics (10 atoms, 192 k-points, 96-point k-mesh for the optics, 203 bands, k·p interpolation between the k-points): 1.8 min on 16 vCPUs (Intel Xeon)."]}}